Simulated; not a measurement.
{"formula": "NaO2", "space_group": "Pbca", "property": "effective masses", "method": {"name": "r²SCAN without spin–orbit coupling or phonons, as the bare bands' conductivity masses, averaged over each edge's carriers at 300 K", "program": "The DFT code and BoltzTraP2 26.3.1", "known_error": "We have no test on magnets or on bands as narrow as its holes', whose masses depend strongly on the functional, and whose real carriers often hop as small polarons."}, "notes": ["A carrier's mass is the harmonic mean over directions.", "The distance to the next band is the least at one k-point, among the states within 0.1 eV of the edge.", "A density-of-states mass is that of one band with both spins which would hold as many carriers.", "The moments are held in their order, which a real crystal may have lost at 300 K. Another order, even of nearly the same energy, can halve or double a heavy mass.", "The calculated cell is nearly 2 copies of a smaller one. That folds the bands, so the next band can be the same one, brought from another wavevector.", "The remaining notes are on the crystal's structure and ground state.", "The crystal's structure is within 0.1 Å of space group Cmce.", "Where the moments lie on non-metals, the gap in r²SCAN can be far narrower than a hybrid functional's.", "r²SCAN can choose the wrong magnetic order, or give one to a crystal that really has none."], "caution": "Some of these results are doubtful; see the notes after them.", "structure": {"cell": {"a": 4.826, "b": 5.623, "c": 5.623}, "sites": [["Na", "4a", 0, 0, 0], ["O", "8c", 0.0039, 0.0858, 0.4177]], "relaxed_in": "r²SCAN", "starting_structure": "a calculated one from the Materials Project"}, "values": {"electron_mass_mₑ": 2.6, "electron_masses_by_direction_mₑ": {"along c": 1.5, "along a": 2.9, "along b": 7.2}, "electron_density_of_states_mass_mₑ": 2.1, "effective_density_of_conduction_states_at_300_K_per_cm3": 7.4e+19, "distance_to_the_next_conduction_band_of_its_spin_eV": 0.25, "distance_to_the_conduction_bottom_of_the_other_spin_eV": 4.41, "hole_mass_mₑ": 5.1, "hole_masses_by_direction_mₑ": {"along a": 4.1, "along b": 5.6, "along c": 6.0}, "hole_density_of_states_mass_mₑ": 5.1, "effective_density_of_valence_states_at_300_K_per_cm3": 2.9e+20, "distance_to_the_next_valence_band_of_its_spin_eV": 0.0, "distance_to_the_valence_top_of_the_other_spin_eV": 0.47}, "ground_state": {"method": "r²SCAN", "program": "dft", "energy_above_hull_meV_per_atom": 0, "magnetic_order": "ferromagnetic", "kind_of_order_is_decided_in_this_method": false}, "notes_on_the_results": {"notes": ["The gap of these bands, 0.21 eV, is well under HSE06's, 2.11, so their edges may be other states than the real ones, or have other shapes.", "The remaining notes are on the crystal's structure and ground state.", "The crystal's relaxation moved far from the starting structure.", "The crystal's relaxation began in space group Pa-3 with 12 atoms in the primitive cell, and didn't keep that symmetry.", "The magnetic order is undecided, since an order that lay near or below parallel spins in rougher runs has no final run on this structure.", "The gap depends on the magnetic order: on the k-points of the final runs in r²SCAN, an order with opposed spins at +3.5 meV per O has a gap about 0.4 eV wider than the given order's."]}, "run_times": {"this_property": ["r²SCAN single point with band energies, 6 runs (12 atoms, 250 k-points, spin-polarised): from 12 s (bands at 72 k-points) to 28 s (bands at 291 k-points) on 16 vCPUs (AMD EPYC), summing to 1.7 min.", "r²SCAN single point with band energies (12 atoms, 250 k-points, bands at 1 k-point, spin-polarised): 22 s on 4 vCPUs (AMD EPYC).", "BoltzTraP2, band interpolation and Boltzmann transport (12 atoms, 9 bands, 676 irreducible k-points): 34 s on 4 vCPUs (AMD EPYC).", "Together these used 31 vCPU-minutes."]}}